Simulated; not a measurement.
{"property": "how strain changes a point defect's energies", "host": "zinc-blende CdTe", "formula": "CdTe", "defect": "In on a site of Cd paired with an interstitial H", "symbol": "In_Cd–H_i", "method": "Plane-wave PAW DFT, in a supercell of 256 sites with one k-point away from Γ, Gaussian smearing of 0.01 eV and no symmetry, at 0 K and without vibrations, dispersion or spin–orbit coupling. Each charge starts from its own lowest site, structure and spin, which a search of many sites, rebonded shapes and random moves had found in r²SCAN and HSE06, without strain and with an older build. HSE06 relaxed the atoms to 0.005 eV/Å without strain, and to 0.01 at each strain of the series. DD-r²SCAN and r²SCAN each moved the atoms again, without strain. Each method has its own lattice and elastic constants, and its cutoff's middle is 510 eV in HSE06, 570 eV in DD-r²SCAN and 570 eV in r²SCAN. DD-r²SCAN is a dielectric-dependent global hybrid on r²SCAN, whose 13.3% of exact exchange is the inverse of r²SCAN's optical permittivity. Each relaxed cell was searched for lower electronic states. A strained one starts from the unstrained structure and magnetic order, so another form may come lower under strain. Dipoles come from the stress less the perfect supercell's, averaged over the defect's own symmetry. Charged formation energies have Kumagai and Oba's correction, with r²SCAN's static permittivity and its slope in the strain. Their dipoles take the band edge's own slope, in place of the program's estimated offset.", "known_error": "Against measurements, and as a share of their mean size, HSE06 missed the volumes of 12 dopants in Si, Ge, GaAs and diamond by 20% on average, the pressure shifts of 16 levels in Si, Ge, GaAs and InP by 19%, and the traceless dipoles of 6 defects in Si and diamond by 26%, with every clear sign right. Most of those levels' shifts are largely the band's own. No other host was checked, and so no oxide or nitride.", "definitions": "Strain and stress are positive in tension. The conventional cell's a lies along x and its b in the plane of x and y, and tensors are listed as xx, yy, zz, yz, xz and xy. The elastic dipole is minus the formation energy's slope in the strain, with the atoms' chemical potentials fixed. The relaxation volume is that energy's slope in the pressure, where 1 Å³ is 6.24 meV/GPa. It's the crystal's change of volume at a fixed number of sites. An atom's listed neighbours are only its nearest, and may leave out bonds that are over about a tenth longer. A charged defect's values depend on where its electrons go, and have the Fermi level tied to the valence band's top unless they name the conduction band. Where a strain splits either edge, dipoles and slopes take its mean, while the series takes the highest valence state and the lowest conduction one. Under biaxial strain the crystal is a film on the named plane with a free face, and under uniaxial stress a bar along the named direction with free sides, both by linear elasticity. Slopes are for the printed orientation under each equivalent plane or direction. The series takes at each sign the one that lowers the energy most, as if the defect could turn. Each charge is oriented and turned by itself, so the difference of two charges' printed slopes needn't be a level's.", "notes": ["At the charge +2: In the search this pair lay above its separated parts at every Fermi level, so it isn't bound, and would last only while they can't move.", "At a biaxial strain of -2% in HSE06, the charge +2 may have changed its form, as an atom moved 0.32 Å."], "host_crystal": {"space_group": "F-43m", "a_b_c_Å": {"HSE06": [6.564, 6.564, 6.564], "DD-r²SCAN": [6.542, 6.542, 6.542], "r²SCAN": [6.557, 6.557, 6.557]}, "volume_per_atom_Å3": {"HSE06": 35.35, "DD-r²SCAN": 34.99, "r²SCAN": 35.25}, "bulk_modulus_GPa": {"HSE06": 40, "DD-r²SCAN": 42, "r²SCAN": 40}, "elastic_constants_in_HSE06_GPa": {"C11": 52, "C12": 33, "C44": 20}, "band_gap_eV": {"HSE06": 1.5, "DD-r²SCAN": 1.83, "r²SCAN": 1.17}, "gap_under_pressure_meV_per_GPa": {"HSE06": 86.0, "DD-r²SCAN": 83.1, "r²SCAN": 79.6}, "dipole_to_add_per_unit_charge_for_the_conduction_band_in_HSE06_eV": [3.4, 3.4, 3.4, 0.0, 0.0, 0.0]}, "states": [{"charge": 2, "net_spin_μB": 0, "structure_in_HSE06": {"point_group_within_0.04_Å": "m", "in_words": "One H lies between the sites, with 1 Te at 1.67 Å. One In has 4 Te at 2.79 to 2.90 Å, and lies 0.24 Å from a site of Cd, which in the perfect crystal has 4 neighbours at a mean 2.84 Å. The host's other largest moves are Cd by 0.80 Å and Te by 0.48 Å.", "nearest_atoms_Å": ["In 1.19 -1.19 -0.42", "H -1.19 1.19 0.42", "Te -0.32 0.32 1.54", "Cd -2.73 2.73 -0.77", "Te 2.74 -2.73 1.32", "Te 2.68 0.60 -1.98", "Te -0.60 -2.68 -1.98"]}, "Bader_charges_and_volumes_in_HSE06": "H -0.22 e and 10.2 Å³; In +0.88 e and 25.1 Å³; the perfect host's Cd +0.63 e and 24.9 Å³; the perfect host's Te -0.63 e and 45.7 Å³", "elastic_dipole_eV": {"HSE06": [8.1, 8.1, 7.5, -0.2, 0.2, -0.9], "DD-r²SCAN": [8.2, 8.2, 7.6, -0.1, 0.1, -0.8], "r²SCAN": [8.0, 8.0, 7.4, 0.0, 0.0, -0.7]}, "relaxation_volume_Å3": {"HSE06": 32.0, "DD-r²SCAN": 30.8, "r²SCAN": 31.0}, "relaxation_volume_with_the_Fermi_level_at_the_conduction_band_Å3": {"HSE06": 59.6, "DD-r²SCAN": 57.4, "r²SCAN": 56.6}, "slopes_of_the_formation_energy": {"meV_per_%_of_biaxial_strain": {"(0 0 1)": {"HSE06": -65, "DD-r²SCAN": -63, "r²SCAN": -60}, "(0 1 0), (1 0 0)": {"HSE06": -51, "DD-r²SCAN": -48, "r²SCAN": -47}}, "meV_per_%_of_strain_under_uniaxial_stress": {"[1 1 0], [1 0 -1], [0 1 1]": {"HSE06": -23, "DD-r²SCAN": -23, "r²SCAN": -23}, "[1 -1 0]": {"HSE06": -41, "DD-r²SCAN": -39, "r²SCAN": -37}, "[0 1 -1], [1 0 1]": {"HSE06": -27, "DD-r²SCAN": -25, "r²SCAN": -24}}}}, {"charge": 0, "net_spin_μB": 0, "structure_in_HSE06": {"point_group_within_0.04_Å": "3m", "in_words": "One H lies between the sites, with 1 In at 1.78 Å. One In has 1 H at 1.78 Å and 3 Te at 2.82 Å, and lies 1.06 Å from a site of Cd, which in the perfect crystal has 4 neighbours at a mean 2.84 Å. The host's other largest moves are Te by 0.31 Å.", "nearest_atoms_Å": ["H -0.51 -0.51 0.51", "In 0.51 0.51 -0.51", "Te 2.90 -0.56 0.56", "Te -0.56 2.90 0.56", "Te -0.56 -0.56 -2.90", "Te 2.59 2.59 -2.59"]}, "Bader_charges_and_volumes_in_HSE06": "H -0.43 e and 9.1 Å³; In +0.97 e and 22.9 Å³", "elastic_dipole_eV": {"HSE06": [0.8, 0.8, 0.8, 0.2, 0.2, -0.2], "DD-r²SCAN": [0.8, 0.8, 0.8, 0.3, 0.3, -0.3], "r²SCAN": [0.7, 0.7, 0.7, 0.3, 0.3, -0.3]}, "relaxation_volume_Å3": {"HSE06": 3.2, "DD-r²SCAN": 3.1, "r²SCAN": 2.9}, "slopes_of_the_formation_energy": {"meV_per_%_of_biaxial_strain": {"(0 0 1), (0 1 0), (1 0 0)": {"HSE06": -6, "DD-r²SCAN": -5, "r²SCAN": -5}}, "meV_per_%_of_strain_under_uniaxial_stress": {"[1 1 0], [1 0 -1], [0 1 -1]": {"HSE06": 0, "DD-r²SCAN": 0, "r²SCAN": 1}, "[1 -1 0], [0 1 1], [1 0 1]": {"HSE06": -5, "DD-r²SCAN": -5, "r²SCAN": -6}}}}], "levels": [{"transition": "(+2/0)", "above_the_valence_band_eV": {"HSE06": 0.77, "DD-r²SCAN": 0.79, "r²SCAN": 0.46}, "growth_of_its_distance_from_the_valence_band_meV_per_GPa": {"HSE06": -90, "DD-r²SCAN": -86, "r²SCAN": -88}, "growth_of_its_distance_from_the_conduction_band_meV_per_GPa": {"HSE06": 176, "DD-r²SCAN": 169, "r²SCAN": 167}}], "agreement_of_the_methods": "Each of the defect's volumes and slopes has 3 methods. Of the 10 that aren't close to zero, they agree on every sign, and their range is a median 7% of the largest size. They agree on the order of the charges' volumes.", "series_in_HSE06": {"hydrostatic_pressure": {"volume_change_%": [-1.5, 0.0, 1.5], "pressure_GPa": [0.61, 0.0, -0.57], "band_gap_eV": [1.553, 1.501, 1.45], "charge_+2": {"change_in_formation_energy_meV": [120, 0, -117], "the_same_at_the_conduction_band_meV": [223, 0, -220], "mean_distance_from_H_to_its_1_nearest_Te_Å": [1.665, 1.666, 1.667], "mean_distance_from_In_to_its_4_nearest_Te_Å": [2.813, 2.823, 2.833]}, "charge_0": {"change_in_formation_energy_meV": [10, 0, -14], "mean_distance_from_H_to_its_1_nearest_In_Å": [1.78, 1.778, 1.775], "mean_distance_from_In_to_its_1_nearest_H_Å": [1.78, 1.778, 1.775]}, "(+2/0)_above_the_valence_band_eV": [0.715, 0.77, 0.822]}, "biaxial_strain_on_(0 0 1)_unless_another_is_named": {"strain_%": [-2.0, -1.0, 0.0, 1.0, 2.0], "stress_GPa": [-0.88, -0.43, 0.0, 0.41, 0.79], "volume_change_per_unit_strain": 0.7, "band_gap_eV": [1.487, 1.497, 1.501, 1.428, 1.357], "rise_of_the_valence_top_beyond_its_mean_slope_meV": [56, 27, 0, 48, 92], "what_spin–orbit_coupling_would_add_to_that_rise_meV": [2, 1, 0, -23, -42], "charge_+2": {"plane": ["(0 1 0)", "(0 1 0)", null, "(0 0 1)", "(0 0 1)"], "change_in_formation_energy_meV": [199, 101, 0, 30, 47], "the_same_at_the_conduction_band_meV": [170, 92, 0, -117, -242], "mean_distance_from_H_to_its_1_nearest_Te_Å": [1.669, 1.666, 1.666, 1.666, 1.666], "mean_distance_from_In_to_its_4_nearest_Te_Å": [2.812, 2.818, 2.823, 2.827, 2.83]}, "charge_0": {"change_in_formation_energy_meV": [15, 7, 0, -5, -8], "mean_distance_from_H_to_its_1_nearest_In_Å": [1.779, 1.778, 1.778, 1.777, 1.775], "mean_distance_from_In_to_its_1_nearest_H_Å": [1.779, 1.778, 1.778, 1.777, 1.775]}, "(+2/0)_above_the_valence_band_eV": [0.678, 0.723, 0.77, 0.753, 0.743]}, "uniaxial_stress_along_[1 1 0]_unless_another_is_named": {"strain_%": [-1.0, 0.0, 1.0], "stress_GPa": [-0.42, 0.0, 0.41], "volume_change_per_unit_strain": 0.35, "band_gap_eV": [1.472, 1.501, 1.465], "rise_of_the_valence_top_beyond_its_mean_slope_meV": [40, 0, 24], "what_spin–orbit_coupling_would_add_to_that_rise_meV": [-18, 0, -5], "charge_+2": {"direction": ["[1 1 0]", null, "[1 -1 0]"], "change_in_formation_energy_meV": [102, 0, 5], "the_same_at_the_conduction_band_meV": [44, 0, -68], "mean_distance_from_H_to_its_1_nearest_Te_Å": [1.666, 1.666, 1.666], "mean_distance_from_In_to_its_4_nearest_Te_Å": [2.82, 2.823, 2.824]}, "charge_0": {"direction": ["[1 1 0]", null, "[1 -1 0]"], "change_in_formation_energy_meV": [-1, 0, -5], "mean_distance_from_H_to_its_1_nearest_In_Å": [1.779, 1.778, 1.778], "mean_distance_from_In_to_its_1_nearest_H_Å": [1.779, 1.778, 1.778]}, "(+2/0)_above_the_valence_band_eV": [0.718, 0.77, 0.765]}}, "run_times": ["HSE06 relaxation and search for lower states of the perfect supercell, in the DFT code (256 atoms): 231 s on one H200.", "HSE06 relaxation and search for lower states, in the DFT code, 2 runs (257 atoms): 270 to 285 s each on one H100.", "HSE06 relaxations and searches for lower states under strain of the perfect supercell, in the DFT code, 5 runs (256 atoms): 427 to 849 s each on one H200.", "HSE06 relaxations and searches for lower states under strain, in the DFT code, 2 runs (257 atoms): 2,216 to 2,224 s each on one H100.", "DD-r²SCAN relaxation and search for lower states of the perfect supercell, in the DFT code (256 atoms): 334 s on one H200.", "DD-r²SCAN relaxation and search for lower states, in the DFT code, 2 runs (257 atoms): 393 to 409 s each on one H100.", "r²SCAN relaxation and search for lower states of the perfect supercell, in the DFT code (256 atoms): 602 s on 32 vCPUs (AMD EPYC).", "r²SCAN relaxation and search for lower states, in the DFT code, 2 runs (257 atoms): 1,505 to 1,623 s each on 32 vCPUs (AMD EPYC 9755)."]}